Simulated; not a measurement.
{"formula": "ZnCoCr4O8", "space_group": "F-43m", "property": "band gap", "method": {"name": "HSE06, without phonons or spin–orbit coupling", "program": "dft", "known_error": "In our tests on 44 magnetic insulators of 3d metals, HSE06 missed the measured gap, mostly an edge of absorption, by 0.7 eV on average, and was usually too wide."}, "notes": ["Whether the gap is direct is judged in the zone of the magnetic cell, which is twice as large as the crystal's primitive cell and folds its bands.", "Excitations within a partly filled d shell can absorb light far below this gap.", "The remaining notes are on the crystal's structure and ground state.", "r²SCAN+U can choose the wrong magnetic order, or give one to a crystal that really has none."], "caution": "The crystal's structure or ground state is in some doubt; see the notes after the results.", "structure": {"cell": {"a": 8.339}, "sites": [["Zn", "4a", 0, 0, 0], ["Co", "4c", 0.25, 0.25, 0.25], ["Cr", "16e", 0.625, 0.625, 0.625], ["O", "16e", 0.3867, 0.3867, 0.3867], ["O", "16e", 0.8639, 0.8639, 0.8639]], "relaxed_in": "r²SCAN+U (U = 2.3 eV on Co and 1 eV on Cr)", "starting_structure": "a calculated one from the Materials Project"}, "values": {"band_gap_eV": 4.26, "gap_type": "indirect", "least_direct_gap_eV": 4.32, "sizes_of_the_largest_moments_within_atomic_spheres_μB": {"Co": 2.51, "Cr": 2.46}}, "ground_state": {"method": "r²SCAN+U", "program": "dft", "energy_above_hull_meV_per_atom": 1, "band_gap_eV": 2.91, "magnetic_order": "antiferromagnetic", "kind_of_order_is_decided_in_this_method": false}, "notes_on_the_results": {"notes": ["The remaining notes are on the crystal's structure and ground state.", "The magnetic order is undecided, since the lowest states are too close to rank with confidence.", "The gap depends on the order: in r²SCAN+U and on the same k-points, another state, with a net moment of 3.0 μB per formula unit, has a gap that is 0.35 eV narrower.", "In its magnetic order, a distortion strains the crystal by up to 0.5% and shifts atoms by up to 0.02 Å, which is averaged out in the structure that is given."]}, "run_times": {"this_property": ["HSE06 single point with band energies (28 atoms, 24 k-points, bands at 4 k-points, spin-polarised): 1.9 min on 16 vCPUs (AMD EPYC)."]}}